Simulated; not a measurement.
{"formula": "C13H14O2S2", "space_group": "P-1", "property": "relaxed structure and formation energy", "method": {"name": "r²SCAN+rVV10", "program": "dft", "known_error": "On molecular and organic crystals with hydrogen in our tests, none with a Hubbard U, it put 14 formation energies 0.1 eV per atom below their measured enthalpies, and made volumes 5% too small, on average. Its competing phases and elements may have used any of our builds. Put on one zero, their energies agreed within 0.13 meV per atom in nine of ten, but about one magnetic run in fifty ended in another state."}, "notes": ["The hull is built from a list of measured and predicted phases of these elements, in the same method. Most of those were relaxed by a learned potential and then loosely by DFT, which in a few left the potential's cell as it was.", "The formation energy leaves out zero-point energy, which matters with so much hydrogen.", "The cohesive energy is relative to free atoms, and not to free molecules.", "An organic compound can lie far above the hull and still keep, since its bonds change only over high barriers.", "The groups are judged by their atoms' distances, and leave out bonds to metals.", "A label such as C1 counts that element's sites, in the structure's order.", "The formation energy is relative to graphite, H₂ molecules, O₂ molecules and orthorhombic S₈.", "Our list of phases has no other structure of this formula, so none was compared.", "In a crystal of molecules, the gap in r²SCAN+rVV10 was typically 35 to 45% narrower than by G₀W₀ in our tests."], "values": {"formation_energy_eV_per_atom": -0.123, "energy_above_hull_meV_per_atom": 188, "cohesive_energy_eV_per_atom": 4.79, "band_gap_eV": 2.53, "gap_is_direct": true, "least_direct_gap_eV": 2.53, "density_g_per_cm3": 1.47, "volume_Å3_per_atom": 9.72, "magnetic_order": "none", "covalent_groups_of_non_metals_per_formula_unit": {"C13H14O2S2": 1}, "dimensions_of_bonding": 0, "is_polar": false, "nearest_neighbours_Å": {"C–H": 1.08, "C–O": 1.23, "C–C": 1.37, "C–S": 1.74}, "neighbours": {"C1, C2, C3, C6 and C9": "1 H at 1.08 to 1.09 Å and 2 C at 1.38 to 1.40 Å (C–C–C 120°)", "C4": "3 H (2 at 1.09 and 1 at 1.10 Å) and 1 C at 1.51 Å", "C5 and C12": "1 O at 1.23 Å and 2 C at 1.46 to 1.51 Å", "C7 and C8": "3 C at 1.37 to 1.51 Å", "C10 and C13": "3 H at 1.09 Å and 1 S at 1.80 to 1.81 Å", "C11": "1 C at 1.37 Å and 2 S at 1.74 and 1.77 Å", "H1, H2, H3, H4, H5, H6, H7, H8, H9, H10, H11, H12, H13 and H14": "1 C at 1.08 to 1.10 Å", "O1 and O2": "1 C at 1.23 Å", "S1 and S2": "2 C at 1.74 to 1.81 Å (100 to 105° apart)"}, "lowest_mixture_of_other_formulas": [{"formula": "CH4", "space_group": "I-43m", "share_of_atoms": 0.403, "formation_energy_eV_per_atom": -0.258, "structure_is_from": "the Materials Project"}, {"formula": "C", "share_of_atoms": 0.339}, {"formula": "H2O", "space_group": "R-3", "share_of_atoms": 0.194, "formation_energy_eV_per_atom": -1.067, "structure_is_from": "the Materials Project"}, {"formula": "S", "share_of_atoms": 0.065}], "energy_above_that_mixture_meV_per_atom": 188}, "structure": {"cell": {"a": 7.736, "b": 8.776, "c": 9.641, "alpha": 77.93, "beta": 70.46, "gamma": 84.05}, "sites": [["C", "2i", 0.0003, 0.303, 0.1064], ["C", "2i", 0.0613, 0.198, 0.0088], ["C", "2i", 0.097, 0.3155, 0.2015], ["C", "2i", 0.1406, 0.0984, 0.6061], ["C", "2i", 0.178, 0.2698, 0.5668], ["C", "2i", 0.2187, 0.104, 0.0065], ["C", "2i", 0.2547, 0.2215, 0.2002], ["C", "2i", 0.2904, 0.3343, 0.4148], ["C", "2i", 0.314, 0.1153, 0.1024], ["C", "2i", 0.32, 0.6808, 0.1137], ["C", "2i", 0.3381, 0.4872, 0.3714], ["C", "2i", 0.3597, 0.228, 0.3022], ["C", "2i", 0.4013, 0.7888, 0.3926], ["H", "2i", -0.011, 0.1899, 0.9322], ["H", "2i", 0.0197, 0.0756, 0.7051], ["H", "2i", 0.0492, 0.3978, 0.2769], ["H", "2i", 0.1221, 0.6237, 0.8915], ["H", "2i", 0.1213, 0.0566, 0.5134], ["H", "2i", 0.186, 0.6299, 0.151], ["H", "2i", 0.2579, 0.0314, 0.6307], ["H", "2i", 0.2655, 0.0228, 0.9294], ["H", "2i", 0.3084, 0.7911, 0.1513], ["H", "2i", 0.3773, 0.6994, -0.008], ["H", "2i", 0.3213, 0.8721, 0.3356], ["H", "2i", 0.4363, 0.0436, 0.1038], ["H", "2i", 0.426, 0.8396, 0.478], ["H", "2i", 0.4685, 0.2412, 0.6873], ["O", "2i", 0.114, 0.3541, 0.6608], ["O", "2i", 0.4945, 0.1414, 0.303], ["S", "2i", 0.2743, 0.6169, 0.495], ["S", "2i", 0.4771, 0.544, 0.1831]], "relaxed_in": "r²SCAN+rVV10", "before_relaxation": {"source": "a measured one from the Crystallography Open Database", "space_group": "P-1", "cell": {"a": 8.097, "b": 8.815, "c": 9.822, "alpha": 76.27, "beta": 69.54, "gamma": 82.06}, "sites": [["C", "2i", 0.0012, 0.3047, 0.1138], ["C", "2i", 0.0636, 0.2051, 0.0138], ["C", "2i", 0.0936, 0.3123, 0.2077], ["C", "2i", 0.142, 0.0888, 0.6055], ["C", "2i", 0.1689, 0.2615, 0.5646], ["C", "2i", 0.2175, 0.1103, 0.0085], ["C", "2i", 0.2484, 0.2176, 0.2025], ["C", "2i", 0.2826, 0.3272, 0.4125], ["C", "2i", 0.3087, 0.1159, 0.1032], ["C", "2i", 0.317, 0.673, 0.1145], ["C", "2i", 0.3348, 0.4761, 0.3705], ["C", "2i", 0.3505, 0.2208, 0.3018], ["C", "2i", 0.4214, 0.7627, 0.395], ["H", "2i", 0.0011, 0.2016, 0.9489], ["H", "2i", 0.0423, 0.066, 0.6978], ["H", "2i", 0.0516, 0.3816, 0.275], ["H", "2i", 0.1048, 0.6321, 0.8819], ["H", "2i", 0.117, 0.0573, 0.5258], ["H", "2i", 0.2126, 0.619, 0.1284], ["H", "2i", 0.2491, 0.0307, 0.6194], ["H", "2i", 0.2599, 0.042, 0.9403], ["H", "2i", 0.2815, 0.7584, 0.1691], ["H", "2i", 0.3731, 0.7158, 0.0086], ["H", "2i", 0.3739, 0.8332, 0.3222], ["H", "2i", 0.4127, 0.0502, 0.1006], ["H", "2i", 0.4295, 0.8208, 0.4658], ["H", "2i", 0.4608, 0.2801, 0.6563], ["O", "2i", 0.0998, 0.3458, 0.6547], ["O", "2i", 0.4829, 0.1348, 0.2999], ["S", "2i", 0.2771, 0.6048, 0.4931], ["S", "2i", 0.4719, 0.5363, 0.1836]]}}, "measured": ["Measured at 100 K: a = 8.097 Å, b = 8.815 Å, c = 9.822 Å, α = 76.27°, β = 69.54° and γ = 82.06° (Mabkhot et al., Zeitschrift für Kristallographie - New Crystal Structures, 2016; COD 8106911). The relaxed volume is 5.3% smaller. In the measured cell, the relaxed fractional coordinates put every atom but H within 0.27 Å of its measured place, and every H within 0.51 Å. A measured place of H is often rough, above all where it was found with X-rays, which hardly see H and put it too near the atom that it is bonded to."], "notes_on_the_results": {"notes": ["DFT reaches this structure both by itself and after a learned potential has taken the relaxation's first steps. No distortion of lower symmetry was looked for, except any that an order of spins or orbitals brings, so the crystal may be unstable against one.", "Its volume ends 5% smaller than in the measured structure from which it began. The calculation leaves out thermal and zero-point expansion.", "The strongest bonds, judged by their lengths, form separate C₁₃H₁₄O₂S₂ groups, and the shortest contact between those is H–H at 2.17 Å. Between atoms other than H it is C–O at 3.13 Å.", "No moments survive from a start with parallel spins.", "The band gap is direct, at the zone-boundary point k = (0.5, 0, 0). The conduction bands are as low at a point near k = (0.53, −0.14, 0.16), to within 0.01 eV. Here k is in the reciprocal axes of the conventional cell."]}, "run_times": {"relaxation_and_ground_state": ["The learned potential PET-MAD, first guess at the structure, which DFT may not use (62 atoms): 39 s on 4 vCPUs (AMD EPYC).", "r²SCAN+rVV10 single point, 2 runs (62 atoms, 18 k-points, spin-polarised): 17 to 29 s each on 16 vCPUs (Intel Xeon).", "r²SCAN+rVV10 relaxation, 5 runs (62 atoms): from 11 s (12 k-points, 7 steps) to 78 s (18 k-points, 17 steps) on 16 vCPUs, summing to 2.7 min.", "r²SCAN+rVV10 single point with band energies, 3 runs (62 atoms, 18 k-points): from 15 s (bands at 15 k-points) to 35 s (bands at 78 k-points) on 16 vCPUs (Intel Xeon), summing to 71 s.", "Together these used 77 vCPU-minutes."]}}